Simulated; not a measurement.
{"formula": "GdP5", "space_group": "P2_1/m", "property": "effective masses", "method": {"name": "r²SCAN without spin–orbit coupling or phonons, as the bare bands' conductivity masses, averaged over each edge's carriers at 300 K", "program": "The DFT code and BoltzTraP2 26.3.1", "known_error": "We have no test on magnets, whose masses depend strongly on the functional."}, "notes": ["A carrier's mass is the harmonic mean over directions.", "The distance to the next band is the least at one k-point, among the states within 0.1 eV of the edge.", "Spin–orbit coupling on its heavy atoms can change the masses markedly.", "The moments are held in their order, which a real crystal may have lost at 300 K. Another order, even of nearly the same energy, can halve or double a heavy mass.", "The remaining notes are on the crystal's structure and ground state.", "r²SCAN can choose the wrong magnetic order, or give one to a crystal that really has none."], "caution": "Some of these results are doubtful; see the notes after them.", "values": {"electron_mass_mₑ": 0.53, "electron_masses_by_direction_mₑ": {"at 16° from [101]": 0.35, "at 11° from [10−1]": 0.52, "along b": 1.1}, "electron_density_of_states_mass_mₑ": 0.75, "effective_density_of_conduction_states_at_300_K_per_cm3": 1.6e+19, "distance_to_the_next_conduction_band_of_its_spin_eV": 0.72, "hole_mass_mₑ": 0.8, "hole_masses_by_direction_mₑ": {"at 12° from a": 0.51, "along b": 0.75, "at 12° from the normal to the ab plane": 2.1}, "hole_density_of_states_mass_mₑ": 0.85, "effective_density_of_valence_states_at_300_K_per_cm3": 2e+19, "distance_to_the_next_valence_band_of_its_spin_eV": 0.18}, "structure": {"cell": {"a": 4.987, "b": 9.468, "c": 5.395, "beta": 102.36}, "sites": [["Gd", "2e", 0.0059, 0.25, 0.3493], ["P", "2e", 0.2844, 0.25, 0.898], ["P", "4f", 0.2897, 0.5298, 0.4025], ["P", "4f", 0.3844, 0.5914, 0.0454]], "relaxed_in": "r²SCAN", "starting_structure": "a measured one from the Crystallography Open Database"}, "ground_state": {"method": "r²SCAN", "program": "dft", "energy_above_hull_meV_per_atom": 0, "magnetic_order": "antiferromagnetic"}, "notes_on_the_results": {"notes": ["The gap of these bands, 0.27 eV, is well under HSE06's, 0.62, so their edges may be other states than the real ones, or have other shapes.", "The magnetic cell is twice as large as the crystal's primitive cell. That folds the bands, so the next band can be the same one, brought from another wavevector.", "The remaining notes are on the crystal's structure and ground state.", "In r²SCAN, a gap as narrow as this crystal's is often half the real one, or less."]}, "run_times": {"this_property": ["r²SCAN single point with band energies, 6 runs (24 atoms, 84 k-points, spin-polarised): from 13 s (bands at 1 k-point) to 88 s (bands at 227 k-points) on 16 vCPUs (AMD EPYC), summing to 5.7 min.", "BoltzTraP2, band interpolation and Boltzmann transport (24 atoms, 8 bands, 494 irreducible k-points): 4 s on 4 vCPUs (Intel Xeon).", "Together these used 91 vCPU-minutes."]}}